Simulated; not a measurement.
{"formula": "AuAsTe", "space_group": "Pca2_1", "property": "orbital make-up of the electronic states", "method": {"name": "r²SCAN+rVV10, with Löwdin's projections of the states", "program": "our DFT code", "known_error": "In our tests on 61 crystals, our DFT code and VASP agreed within 0.05 eV on a centre and 1 point on a share nine times in ten, but another choice of orbitals often changes a share by 10 to 60% of itself, and typically moves a centre by 0.1 eV, or by 0.3 for an early metal's d and 0.7 for a metal's p."}, "notes": ["Our DFT code projects the states on free atoms' orbitals, made orthogonal by Löwdin's method, and our own script averages over energy, so counts and shares are approximate.", "A shell's centre is the mean energy of the middle 80% of its filled states, over all its element's atoms, and its marks are the means around their 10% and 90% points. Its count includes its share of the bonds, so a formally empty shell has one too.", "Energies are from the valence-band top, and states are counted down to −12 eV, or −17 for As 4s, As 4p, Te 5s and Te 5p. A shell may have gaps between its marks, so its centre is a mean and needn't be a level. Weight in a distant band can pull a mark far out, and the centre too.", "The shares of the highest filled and the lowest empty state are means over any states that are degenerate with them. Those within 0.3 eV can differ, since a flatter band nearby can outweigh that state.", "The rest of the states lies in shells that aren't named, such as most elements' outer s, or in no orbital, as between the atoms. Most metals' empty p shells aren't projected on, so their neighbours' counts and shares take in part of that weight.", "These states are calculated without spin–orbit coupling, which would split Au 5d and Te 5p.", "The remaining notes are on the crystal's structure and ground state.", "Without spin–orbit coupling, a narrow gap in r²SCAN+rVV10 of a compound of Sb, Te, Hg or Tl can be too wide as well as too narrow."], "structure": {"cell": {"a": 8.308, "b": 6.221, "c": 6.029}, "sites": [["Au", "4a", 0.0042, 0.2318, 0], ["As", "4a", 0.103, 0.1261, 0.3799], ["Te", "4a", 0.1007, 0.636, 0.0986]], "relaxed_in": "r²SCAN+rVV10", "starting_structure": "a calculated one from the Alexandria database"}, "values": {"filled_shells": {"Au 5d": {"electrons_per_atom": 9.5, "centre_eV": -4.72, "lower_mark_eV": -6.1, "upper_mark_eV": -3.2}, "As 4s": {"electrons_per_atom": 1.8, "centre_eV": -10.62, "lower_mark_eV": -13.0, "upper_mark_eV": -3.9}, "As 4p": {"electrons_per_atom": 3.4, "centre_eV": -3.12, "lower_mark_eV": -6.8, "upper_mark_eV": -0.7}, "Te 5s": {"electrons_per_atom": 1.9, "centre_eV": -11.57, "lower_mark_eV": -13.2, "upper_mark_eV": -6.4}, "Te 5p": {"electrons_per_atom": 4.2, "centre_eV": -3.26, "lower_mark_eV": -6.7, "upper_mark_eV": -0.9}}, "shares_within_0.3_eV_of_the_valence_band_top_percent": {"As 4p": 47, "Te 5p": 33, "Au 5d": 10, "As 4s": 2, "Te 5s": 1, "the rest": 7}, "shares_within_0.3_eV_of_the_conduction_band_bottom_percent": {"As 4p": 42, "Te 5p": 26, "Au 5d": 18, "As 4s": 4, "Te 5s": 4, "the rest": 6}, "shares_of_the_highest_filled_state_percent": {"As 4p": 51, "Te 5p": 31, "Au 5d": 10, "As 4s": 1, "the rest": 7}, "shares_of_the_lowest_empty_state_percent": {"As 4p": 45, "Te 5p": 20, "Au 5d": 19, "Te 5s": 5, "As 4s": 4, "the rest": 5}}, "ground_state": {"method": "r²SCAN+rVV10", "program": "our DFT code", "energy_above_hull_meV_per_atom": 33, "magnetic_order": "none"}, "repeats": [{"of": "the analysis of the shells", "report": ["Our own script projected VASP's r²SCAN+rVV10 states of our DFT code's structure on free atoms' orbitals, made orthogonal by Löwdin's method, so counts and shares are approximate.", "Filled states per atom, of the shells that this analysis covers, with their centre, and in brackets their mean energies around the 10% and the 90% mark: Au 5d, 9.5 electrons at −4.75 eV (−6.13 to −3.23); As 4s, 1.9 electrons at −10.66 eV (−13.00 to −4.03); As 4p, 3.4 electrons at −3.12 eV (−6.81 to −0.69); Te 5s, 1.9 electrons at −11.57 eV (−13.18 to −6.36); Te 5p, 4.2 electrons at −3.25 eV (−6.68 to −0.87).", "Energies are from the valence-band top, and states are counted down to −12 eV, or −17 for As 4s, As 4p, Te 5s and Te 5p. A shell may have gaps between its marks, and a little weight in a distant band can pull either one far out."]}, {"of": "the analysis of the band edges", "report": ["Our own script projected VASP's r²SCAN+rVV10 states of our DFT code's structure on free atoms' orbitals, made orthogonal by Löwdin's method, so counts and shares are approximate.", "States within 0.3 eV of the valence-band top: 47% As 4p, 33% Te 5p, 10% Au 5d, 2% As 4s, 1% Te 5s and 7% in other orbitals. The highest filled state itself is 52% As 4p, 31% Te 5p, 9% Au 5d, 1% As 4s and 7% in other orbitals.", "States within 0.3 eV of the conduction-band bottom: 43% As 4p, 26% Te 5p, 18% Au 5d, 4% As 4s, 4% Te 5s and 6% in other orbitals. The lowest empty state itself is 44% As 4p, 22% Te 5p, 19% Au 5d, 5% Te 5s, 4% As 4s and 5% in other orbitals.", "The analysis covers only Au 5d, As 4s, As 4p, Te 5s and Te 5p, so any other shell, such as the s of Au, counts among the other orbitals, however large its part."]}], "run_times": {"this_property": ["Our DFT code, r²SCAN+rVV10 single point with density of states (12 atoms, 100 k-points, 567-point k-mesh for the density of states): 43 s on 16 vCPUs (AMD EPYC)."]}}